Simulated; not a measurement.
{"formula": "Ni5Pt6In", "space_group": "P2/m", "property": "relaxed structure and formation energy", "method": {"name": "r²SCAN", "program": "our DFT code", "known_error": "On magnetic metals in our tests, it missed measured formation enthalpies by 0.08 eV per atom and volumes by 2% on average. Its competing phases and elements may have used any of our builds. Put on one zero, their energies agreed within 0.13 meV per atom in nine of ten, but about one magnetic run in fifty ended in another state."}, "notes": ["A learned potential took the relaxation's first steps, and DFT finished it. No distortion of lower symmetry was looked for, except any that an order of spins or orbitals brings, so the crystal may be unstable against one.", "The values with spin–orbit coupling rest on a further run, with no atom moved and the spins started along c. All the others leave it out. In our tests on six compounds, our DFT code and VASP differed by 0.01 eV per atom on average in the coupling's effect on the formation energy.", "The hull is built from a list of measured and predicted phases of these elements, in the same method. Most of those were relaxed by a learned potential and then loosely by DFT, which in a few left the potential's cell as it was.", "In our tests the cohesive energies of 22 transition metals missed by 0.4 eV per atom on average, and a compound carries its elements' errors in proportion.", "The states at the Fermi level are averaged over about 0.1 eV.", "A label such as Ni1 counts that element's sites, in the structure's order.", "The formation energy is relative to ferromagnetic fcc Ni, fcc Pt and tetragonal In.", "Our list of phases has no other structure of this formula, so none was compared.", "r²SCAN can give a metal moments that are too large, or that the real one lacks, and can choose the wrong order."], "values": {"formation_energy_eV_per_atom": -0.187, "energy_above_hull_meV_per_atom": 35, "cohesive_energy_eV_per_atom": 5.17, "band_gap_eV": 0.0, "states_at_fermi_level_per_eV_per_atom": 0.81, "unenhanced_sommerfeld_coefficient_mJ_per_K2_per_mol_of_atoms": 1.92, "density_g_per_cm3": 15.74, "volume_Å3_per_atom": 13.88, "magnetic_order": "ferromagnetic", "kind_of_order_is_decided_in_this_method": true, "net_moment_μB_per_formula_unit": 6.3, "formation_energy_with_spin_orbit_eV_per_atom": -0.172, "band_gap_with_spin_orbit_eV": 0.0, "states_at_fermi_level_with_spin_orbit_per_eV_per_atom": 0.86, "dimensions_of_bonding": 3, "is_polar": false, "nearest_neighbours_Å": {"Ni–Pt": 2.59, "Pt–In": 2.7}, "neighbours": {"Ni1": "8 Pt (4 at 2.64 and 4 at 2.74 Å), 2 Ni at 2.69 Å and 2 In at 2.77 Å [cuboctahedron]", "Ni2": "8 Pt (4 at 2.61, 2 at 2.65 and 2 at 2.67 Å) and 4 Ni (1 at 2.69, 2 at 2.77 and 1 at 2.90 Å) [cuboctahedron]", "Ni3": "8 Pt at 2.59 to 2.73 Å, 3 Ni (1 at 2.72 and 2 at 2.77 Å) and 1 In at 2.77 Å [cuboctahedron]", "Pt1": "6 Ni (2 at 2.61, 2 at 2.64 and 2 at 2.72 Å), 4 Pt (1 at 2.66, 2 at 2.78 and 1 at 2.89 Å) and 2 In at 2.70 Å [cuboctahedron]", "Pt2": "7 Ni at 2.59 to 2.74 Å, 4 Pt at 2.71 to 2.82 Å and 1 In at 2.76 Å [cuboctahedron]", "In": "8 Pt (4 at 2.70 and 4 at 2.76 Å) and 4 Ni at 2.77 Å [cuboctahedron]"}, "lowest_mixture_of_other_formulas": [{"formula": "NiPt", "space_group": "P4/mmm", "share_of_atoms": 0.708, "formation_energy_eV_per_atom": -0.132, "structure_is_from": "the Materials Project"}, {"formula": "Pt3In2", "space_group": "P6_3/mmc", "share_of_atoms": 0.208, "formation_energy_eV_per_atom": -0.583, "structure_is_from": "the Materials Project"}, {"formula": "Ni3Pt", "space_group": "Pm-3m", "share_of_atoms": 0.083, "formation_energy_eV_per_atom": -0.09, "structure_is_from": "the Materials Project"}], "energy_above_that_mixture_meV_per_atom": 35}, "structure": {"cell": {"a": 4.557, "b": 5.544, "c": 6.608, "beta": 93.74}, "sites": [["Ni", "1a", 0, 0, 0], ["Ni", "2m", 0.3234, 0, 0.6745], ["Ni", "2n", 0.3335, 0.5, 0.6636], ["Pt", "2j", 0.5, 0.2396, 0], ["Pt", "4o", 0.1812, 0.2461, 0.3454], ["In", "1b", 0, 0.5, 0]], "relaxed_in": "r²SCAN", "before_relaxation": {"source": "a calculated one from the Alexandria database", "space_group": "P2/m", "cell": {"a": 4.608, "b": 5.565, "c": 6.652, "beta": 93.36}, "sites": [["Ni", "1a", 0, 0, 0], ["Ni", "2m", 0.3218, 0, 0.6758], ["Ni", "2n", 0.3341, 0.5, 0.6645], ["Pt", "2j", 0.5, 0.241, 0], ["Pt", "4o", 0.1807, 0.2454, 0.3444], ["In", "1b", 0, 0.5, 0]]}}, "run_times": {"relaxation_and_ground_state": ["The learned potential PET-OMat, first guess at the structure, which DFT may not use (12 atoms): 7 s on 4 vCPUs (AMD EPYC).", "Our DFT code, r²SCAN single point, 2 runs (12 atoms): 43 s (280 k-points, light settings) and 47 s (60 k-points, spin-polarised) on 4 vCPUs (Intel Xeon).", "Our DFT code, r²SCAN single point, 40 runs (spin-polarised): from 12 s (12 atoms, 280 k-points, light settings) to 4.6 min (48 atoms, 72 k-points, light settings) on 16 vCPUs, summing to 45 min.", "Our DFT code, r²SCAN relaxation, 2 runs (spin-polarised, 5 steps): 60 s (12 atoms, 240 k-points) and 90 s (24 atoms, 112 k-points) on 16 vCPUs (Intel Xeon).", "Our DFT code, r²SCAN single point with band energies (12 atoms, 540 k-points, bands at 344 k-points, spin-polarised): 2.6 min on 16 vCPUs (Intel Xeon).", "Our DFT code, r²SCAN single point with density of states (12 atoms, 126 k-points, 1,008-point k-mesh for the density of states, spin-polarised): 17 s on 16 vCPUs (AMD EPYC).", "Our DFT code, r²SCAN+SOC single point with density of states (12 atoms, 126 k-points, 1,008-point k-mesh for the density of states): 74 s on 16 vCPUs (AMD EPYC).", "Together these used 14 vCPU-hours."]}}